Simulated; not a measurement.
{"formula": "MgCdTe2", "space_group": "Pmn2_1", "property": "point defect", "of": {"defect": "N on Te's site", "site": ["Te", "2a", 0, 0.0777, 0.372]}, "method": {"name": "r²SCAN+rVV10 supercell at one k-point, searched from several starting structures in PBEsol, corrected for its size, and set against HSE06's band edges", "program": "VASP 6.6.1, with our DFT code for the band edges and the permittivity, and pydefect 0.10.1 for the correction", "known_error": "Twenty-four acceptors' levels were 0.26 eV from measured ones on average, and mostly too deep; formation energies were 0.5 eV off for Schottky and Frenkel pairs, nearly all in halides, and a like calculation of neutral oxygen vacancies was 0.8 eV off."}, "notes": ["Charges from +3 to −1 were calculated, in a supercell of 48 atoms whose images lie 10.9 Å apart. There, at one mean-value k-point, away from Γ, VASP relaxed 16 defect structures with PBEsol, and then, with r²SCAN+rVV10, the best at each charge that the defect held. A relaxation stops, often at its first step in the second functional, once it is predicted to gain under 4 meV more in the first or 8 meV in the second, and that gain is counted. One that runs out of steps may have up to 50 meV left. The size correction (after Kumagai and Oba) uses a static permittivity of 8.4 to 8.8 by axis. Of two sites it is on the one that is lowest at a charge of −1, by 0.70 eV in PBEsol. Its other charges were started only there, and on another site its levels may differ.", "Only the nearest neighbours are listed, so longer bonds may be left out.", "The remaining notes are on the crystal's structure and ground state.", "The gap in r²SCAN+rVV10 is typically 20 to 30% too narrow, by our tests.", "With spin–orbit coupling a gap in r²SCAN+rVV10 is usually too narrow, so it needn't be nearer the real one than the gap without."], "caution": "Some of these results are doubtful; see the notes after them.", "structure": {"cell": {"a": 4.587, "b": 7.908, "c": 7.498}, "sites": [["Mg", "2a", 0, 0.0815, 0], ["Cd", "2a", 0, 0.4142, 0.4996], ["Te", "2a", 0, 0.0777, 0.372], ["Te", "2a", 0, 0.4134, 0.8768]], "relaxed_in": "r²SCAN+rVV10", "starting_structure": "a calculated one from the Alexandria database"}, "values": {"stable_charges": null, "transition_levels": null, "formation_energy_with_fermi_level_at_valence_band_top_eV": null, "formation_energy_with_fermi_level_in_mid_gap_eV": null}, "ground_state": {"method": "r²SCAN+rVV10", "program": "our DFT code", "energy_above_hull_meV_per_atom": 3, "magnetic_order": "none"}, "notes_on_the_results": {"notes": ["The band edges are HSE06's, by our DFT code, 2.4 eV apart. Aligned by the mean electrostatic potential, HSE06's valence-band top lies 0.25 eV below r²SCAN+rVV10's, and its conduction-band bottom 0.10 eV above r²SCAN+rVV10's, whose gap is 2.00 eV with the supercell's settings. These values leave out spin–orbit coupling, which narrows the ground state's gap by 0.22 eV. Unless it is said below, a deep level stays put while those edges move, so its depth changes by that edge's shift.", "The defect's levels aren't settled, since at a charge of +3 the whole cell rearranged. Started from the same rearrangement, the perfect supercell gains nothing that matters in PBEsol, so the rearrangement is the defect's own, and reaches too far for this cell.", "The study goes on without counting those runs of the defect, so none of the numbers below is settled. As the Fermi level rises through the gap, the defect's charge goes from 0 to −1. (0/−1) lies 0.13 eV above the valence-band top and 2.22 eV below the conduction-band bottom: its hole traps itself on a single Te (one with 3 Cd and 1 Mg neighbours). That comes from the closed shell's own orbital, counted from the band edge, which avoids the self-interaction that spreads such a carrier. This level moves with that edge, so HSE06's shift is no part of its depth.", "At a charge of −1, it has 3 Mg at 2.04 Å and 1 Cd at 2.22 Å, where Te had 3 Mg at 2.79 Å and 1 Cd at 2.83 Å, and 3 Mg atoms have moved 0.7 Å towards the defect's site. At a charge of 0 the defect has the trapped hole. 65% of its orbital is on one Te, with 12% on another Te nearby. The first Te's 3 bonds to Cd, of 2.86 Å, lengthen by between 0.03 and 1.11 Å, and its bond to Mg, of 2.92 Å, lengthens by 0.01 Å. The Te moves 0.48 Å relative to those neighbours.", "Formation energy, not settled: 1.79 eV with the Fermi level in mid-gap (2.83 eV at the valence-band top and 0.61 eV at the conduction-band bottom), under the conditions of growth that favour the defect most, with chemical potentials, counted from the elements at 0 K, of −1.03 eV for N and −1.03 eV for Te, in equilibrium with elemental Cd, N₂ gas at 1000 K and 1 bar and solid CdTe from the Materials Project. These energies put the crystal 3 meV per atom above its competing phases of other formulas, which is within the functional's error, so it is taken as level with them, which narrows the chemical potentials' range or fixes them.", "At a charge of +3 at least one starting structure didn't settle, or rearranged the whole cell, and is left out.", "These further numbers aren't settled. A state at a charge of +3 isn't counted, since the whole cell rearranged. If it is counted, then by r²SCAN+rVV10's own states, at +3, +2, +1, 0 and −1, without the trapped one, the uncounted state at a charge of +3 misses being stable by 0.03 eV. The distortion that traps the hole costs 0.87 eV, so that its light would peak at 1.35 eV.", "Another form of this crystal is 1 meV per atom lower, so this one may be unstable to a distortion that this supercell can't hold."]}, "run_times": {"this_property": ["Our DFT code, r²SCAN single point, 2 runs (8 atoms): 7 s (45 k-points) and 14 s (144 k-points) on 4 vCPUs (AMD EPYC).", "Our DFT code, r²SCAN single point with band energies, 2 runs (8 atoms, 45 k-points): 6 s (bands at 4 k-points) and 11 s (bands at 48 k-points) on 4 vCPUs (AMD EPYC).", "Our DFT code, HSE06 single point with band energies (8 atoms, 45 k-points, bands at 2 k-points): 65 s on 16 vCPUs (AMD EPYC).", "Our DFT code, r²SCAN single point with band energies (8 atoms, 72 k-points, bands at 4 k-points): 13 s on 4 vCPUs (AMD EPYC).", "Our DFT code, r²SCAN DFPT Γ-point phonons, permittivity and Born charges with their ground state (8 atoms, 54 k-points, further k-points of its own for the field's response): 58 s on 16 vCPUs (AMD EPYC).", "pydefect, finite-size charge corrections, 23 runs: 2 to 3 s each on 4 vCPUs (AMD EPYC), summing to 60 s.", "Its runs, timed or not, include those on the perfect crystal, and any on an element, but not those behind its hull of competing phases."]}}